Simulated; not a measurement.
{"material": "Hf0.5Zr0.5O2 with Ba on 3.12% of the cation sites and compensating vacancies on 1.56% of the O sites, as a (001) film at -3% biaxial strain", "series": ["Hf0.5Zr0.5O2 with 1 X on cation sites and 1 anion vacancy, in a cell of 32 formula units, as a (001) film at -3% strain: the element X changes", "Hf0.5Zr0.5O2 with 1 Ba on cation sites and 1 anion vacancy, in a cell of 32 formula units, as a (001) film: the strain changes", "Fluorite oxides with 1 Ba on cation sites and 1 anion vacancy, in a cell of 32 formula units, as a (001) film at -3% strain: the host changes"], "method": "Plane-wave PAW DFT in our DFT code, with static nuclei, in a neutral periodic cell of 32 formula units, Zr16Hf15BaO63. Structures were searched with the learned potential PET-MAD, which also proposed the steps, and relaxed on r²SCAN+rVV10's forces at the k-point (¼, ¼, ¼). Values in r²SCAN, PBEsol and LDA are each relaxed again in that functional, on its own lattice, and HSE06's are single points on the r²SCAN+rVV10 structures. Energies, gaps and charges are taken on four k-points that include Γ, after a search for lower electronic states, which also tries spin in the main method, and in the others if the gap is narrow. A gap is between the last filled and the first empty level there, a defect's included. The smooth cutoff is centred at 570 eV, or 510 eV in HSE06. The film is a bulk cell with no surfaces, whose plane is held at this strain from the same composition's stress-free polar phase (positive is tensile). It can stretch and shear out of that plane. The polar phase's long axis is a, its polar and spacer layers alternate along b, and its polar axis is c. Space groups are those of the pure oxides. The starting state was tested for a plateau by relaxing its atoms further, towards 0.001 eV/Å, and then its cell if they moved, and any fall of over 0.5 meV per formula unit was kept. The reversed states and any minimum on a route weren't tested so. The cations are in one fixed quasi-random arrangement. Coordinations are Hoppe's effective ones, with their weighted bond lengths. The dopants' and vacancies' sites aren't searched again in the reversed state, so it can differ in energy. Uniform reversal is a climbing elastic band on which the rows of anions along c are held in step, as is the ions' net shift along a and b. The atoms are otherwise free. A barrier is its top over the starting state. That top wasn't tested for a second unstable direction, so a lower way may lie beside it. The polarisation is half the charge that a reversal moves along c, by Berry phases. Those phases, and the images' and the reversed state's energies, are at (¼, ¼, ¼). The steepest slope is the field along c at which the band's own path would run downhill throughout. Nothing is relaxed in a field, so it only estimates the intrinsic coercive field. Real films switch by nuclei and moving walls, at lower fields. The free path holds no atoms, and its barrier depends on the cell's size. It was searched with PET-MAD, on which its way between the saddles rests. The other methods have only the saddle that is highest in the main one.", "known_errors": ["The checks against measurements give mean differences, for r²SCAN+rVV10 unless another method is named. Our marks were set beforehand. A value's is in brackets, and changes between compositions or stresses have to be within 50% of their size, with 80% going the right way.", "The polarisation by the tetragonal route, against spontaneous ones inferred from Y-doped HfO2 films: 12% off on 3 values (mark 20%). This met our marks.", "That polarisation, against √3 times the remanent one of (111) HfO2 films with Ce, Y or Zr: 2.1 times as large on 5 values (mark 20%); the changes are 46% off; 2 of 2 go the right way. This missed our marks. A remanent value counts only the part of a film that is polar and switches.", "The steepest slope of a uniform reversal's energy against its polarisation, on the route where it's least, against the coercive fields along c of (111) HfO2 films with Ce, Y or Zr: 7.7 times as large on 5 values (mark 50%). This missed our marks. Films switch by nuclei and moving walls.", "Barriers have no measured values. Other dopants weren't checked, nor the effects of vacancies or strain.", "VASP's r²SCAN+rVV10 differs by 4% on 22 barriers (of 74 meV per formula unit on average).", "In undoped crystals, on 24 barriers (of 106 meV per formula unit on average), the differences from the RPA are 5% for r²SCAN+rVV10, 7% for r²SCAN, 5% for PBEsol, 9% for LDA and 12% for HSE06.", "The free path is searched twice, the second time harder, and the lower sound one is kept. ", "Our DFT code warns that the Berry phases' mesh is coarse, but 2×2×4 k-points changed 15 polarisations by 0.3% at most.", "Another quasi-random arrangement of the dopants changed 48 uniform barriers by 11% on average, and 37 meV per formula unit at most."], "doubts": ["Some of these results are doubtful; see the notes after them."], "starting_state": {"r²SCAN+rVV10": {"a_b_c_A": [5.114, 4.891, 5.196], "angles_deg": [90.0, 90.3, 90.0], "volume_per_cation_site_A3": 32.49, "by_element": {"Ba": {"coordination": 6.9, "bond_A": 2.575, "bader_charge_e": 1.52}, "Hf": {"coordination": 6.7, "bond_A": 2.106, "bader_charge_e": 2.71}, "Zr": {"coordination": 6.6, "bond_A": 2.121, "bader_charge_e": 2.68}, "O": {"coordination": 3.3, "bond_A": 2.112, "bader_charge_e": -1.35}}, "mean_anion_shifts_from_fluorite_A": {"tetragonal_along_a": 0.339, "polar_along_c": 0.315, "antipolar_along_c": 0.318}, "mean_stress_in_the_plane_GPa": -14.4}, "gap_eV": {"r²SCAN+rVV10": 4.36, "HSE06": 5.47}}, "uniform_reversal": {"by the tetragonal structure": {"motion": "The threefold oxygens go back through their fluorite sites, and the same layers end polar.", "no_band_to_a_reversed_state": "In r²SCAN+rVV10 the reversed state distorted past our own limits for counting it as that phase, or changed its variant. It ended 0.37 Å rms from the pure polar phase, with 10 atoms over 0.7 Å from its sites, and 39% of the way to the antipolar phase.", "barrier_to_the_tetragonal_phase_meV_per_formula_unit": {"r²SCAN+rVV10": 63.1, "HSE06": 56.3}, "r²SCAN+rVV10": {"tetragonal_minimum": "yes", "anions'_mean_travel_against_the_cations_A": 0.3, "effective_charge_of_an_anion_over_that_travel_e": -2.07, "images": {"charge_switched_uC_per_cm2": [0.0, 7.6, 15.6, 25.0, 36.5, 48.2, 60.2], "energy_meV_per_formula_unit": [0.0, 10.0, 32.8, 54.5, 62.9, 55.8, 47.1], "largest_force_left_eV_per_A": 0.04}}, "top": {"r²SCAN+rVV10": {"a_b_c_A": [5.114, 4.891, 5.197], "angles_deg": [90.1, 90.5, 90.0], "volume_per_cation_site_A3": 32.5, "by_element": {"Ba": {"coordination": 7.3, "bond_A": 2.547, "bader_charge_e": 1.52}, "Hf": {"coordination": 6.5, "bond_A": 2.101, "bader_charge_e": 2.72}, "Zr": {"coordination": 6.7, "bond_A": 2.132, "bader_charge_e": 2.69}, "O": {"coordination": 3.3, "bond_A": 2.119, "bader_charge_e": -1.35}}, "mean_anion_shifts_from_fluorite_A": {"tetragonal_along_a": 0.258, "polar_along_c": 0.124, "antipolar_along_c": 0.099}, "mean_stress_in_the_plane_GPa": -15.0}, "gap_eV": {"r²SCAN+rVV10": 4.44, "HSE06": 5.58}}}, "with the layers changing roles": {"motion": "The spacer layers turn polar as the polar ones turn into spacers. Halfway is the Pbcn structure, or the tetragonal one where the antipolar shift vanishes.", "barrier_meV_per_formula_unit": {"r²SCAN+rVV10": 86.8, "r²SCAN": 83.7, "PBEsol": 77.4, "LDA": 74.8, "HSE06": 77.1}, "polarisation_uC_per_cm2": {"r²SCAN+rVV10": 58.6, "r²SCAN": 56.9, "PBEsol": 58.7, "LDA": 59.7}, "steepest_slope_as_a_field_there_and_back_MV_per_cm": {"r²SCAN+rVV10": [15.1, 11.1], "r²SCAN": [14.7, 10.9], "PBEsol": [13.6, 10.1], "LDA": [13.2, 9.6]}, "reversed_state's_energy_meV_per_formula_unit": {"r²SCAN+rVV10": 43.8, "r²SCAN": 40.8, "PBEsol": 39.4, "LDA": 42.0}, "antipolar_shift_near_halfway_A": {"r²SCAN+rVV10": 0.03, "r²SCAN": 0.03, "PBEsol": 0.03, "LDA": 0.03}, "r²SCAN+rVV10": {"anions'_mean_travel_against_the_cations_A": 0.585, "effective_charge_of_an_anion_over_that_travel_e": -2.06, "images": {"charge_switched_uC_per_cm2": [0.0, 10.0, 20.3, 30.1, 40.0, 49.3, 57.2, 65.0, 72.7, 80.6, 87.6, 104.4, 117.3], "energy_meV_per_formula_unit": [0.0, 15.1, 45.6, 64.9, 70.2, 67.4, 64.4, 66.2, 73.9, 82.9, 86.6, 63.7, 43.8], "largest_force_left_eV_per_A": 0.03}}, "top": {"r²SCAN+rVV10": {"a_b_c_A": [5.114, 4.891, 5.201], "angles_deg": [90.4, 89.7, 90.0], "volume_per_cation_site_A3": 32.52, "by_element": {"Ba": {"coordination": 7.0, "bond_A": 2.517, "bader_charge_e": 1.52}, "Hf": {"coordination": 6.6, "bond_A": 2.105, "bader_charge_e": 2.72}, "Zr": {"coordination": 6.5, "bond_A": 2.118, "bader_charge_e": 2.69}, "O": {"coordination": 3.3, "bond_A": 2.114, "bader_charge_e": -1.35}}, "mean_anion_shifts_from_fluorite_A": {"tetragonal_along_a": 0.268, "polar_along_c": -0.111, "antipolar_along_c": 0.119}, "mean_stress_in_the_plane_GPa": -16.1}, "gap_eV": {"r²SCAN+rVV10": 4.23, "HSE06": 5.35}}}, "across the cation planes": {"motion": "The threefold oxygens go on through a plane of cations, by the Pbcm structure. That moves charge the opposite way to the other two routes.", "barrier_meV_per_formula_unit": {"r²SCAN+rVV10": 105.4, "r²SCAN": 113.1, "PBEsol": 105.3, "LDA": 106.6, "HSE06": 122.5}, "polarisation_uC_per_cm2": {"r²SCAN+rVV10": 61.2, "r²SCAN": 62.3, "PBEsol": 61.8, "LDA": 62.8}, "steepest_slope_as_a_field_there_and_back_MV_per_cm": {"r²SCAN+rVV10": [17.0, 18.5], "r²SCAN": [17.3, 18.9], "PBEsol": [17.1, 19.4], "LDA": [17.9, 21.3]}, "reversed_state's_energy_meV_per_formula_unit": {"r²SCAN+rVV10": 0.6, "r²SCAN": 0.6, "PBEsol": 0.4, "LDA": 0.3}, "r²SCAN+rVV10": {"anions'_mean_travel_against_the_cations_A": 0.646, "effective_charge_of_an_anion_over_that_travel_e": -1.95, "images": {"charge_switched_uC_per_cm2": [0.0, 8.0, 24.5, 42.4, 62.1, 77.4, 88.1, 98.3, 107.6, 115.4, 122.4], "energy_meV_per_formula_unit": [0.0, 9.0, 60.9, 92.7, 75.3, 105.6, 95.7, 67.5, 33.4, 8.5, 0.6], "largest_force_left_eV_per_A": 0.07}}, "top": {"r²SCAN+rVV10": {"a_b_c_A": [5.114, 4.891, 5.198], "angles_deg": [89.6, 89.9, 90.0], "volume_per_cation_site_A3": 32.5, "by_element": {"Ba": {"coordination": 7.0, "bond_A": 2.604, "bader_charge_e": 1.51}, "Hf": {"coordination": 6.3, "bond_A": 2.1, "bader_charge_e": 2.71}, "Zr": {"coordination": 6.1, "bond_A": 2.109, "bader_charge_e": 2.66}, "O": {"coordination": 3.1, "bond_A": 2.097, "bader_charge_e": -1.34}}, "mean_anion_shifts_from_fluorite_A": {"tetragonal_along_a": 0.373, "polar_along_c": 0.721, "antipolar_along_c": 0.713}, "mean_stress_in_the_plane_GPa": -9.6}, "gap_eV": {"r²SCAN+rVV10": 4.14, "HSE06": 5.23}}}}, "easiest_uniform_route": {"r²SCAN+rVV10": "with the layers changing roles", "r²SCAN": "with the layers changing roles", "PBEsol": "with the layers changing roles", "LDA": "with the layers changing roles", "HSE06": "with the layers changing roles"}, "lowest_free_path_found": {"search": "PET-MAD relaxed 8 paths, towards 2 reversed states. The one that was kept, by its r²SCAN+rVV10 top, began as the route across the cation planes, taken by single rows of oxygen. It has 5 high summits in PET-MAD, of which r²SCAN+rVV10 refined 1.", "barrier_meV_per_formula_unit": {"r²SCAN+rVV10": 23.5, "r²SCAN": 24.2, "PBEsol": 23.4, "LDA": 25.4, "HSE06": 27.0}, "PET-MAD": {"deepest_well_on_the_way_under_both_polar_states_meV_per_formula_unit": 37}, "r²SCAN+rVV10": {"barrier_eV_per_cell": 0.75, "barrier_over_the_lowest_uniform_one": 0.27, "rows_of_oxygen_at_the_top": {"under a fifth of the way": 7, "on their way": 1, "over four fifths of the way": 0}}, "top": {"r²SCAN+rVV10": {"a_b_c_A": [5.114, 4.891, 5.203], "angles_deg": [91.1, 90.2, 90.0], "volume_per_cation_site_A3": 32.53, "by_element": {"Ba": {"coordination": 6.9, "bond_A": 2.58, "bader_charge_e": 1.52}, "Hf": {"coordination": 6.6, "bond_A": 2.104, "bader_charge_e": 2.71}, "Zr": {"coordination": 6.4, "bond_A": 2.115, "bader_charge_e": 2.67}, "O": {"coordination": 3.3, "bond_A": 2.107, "bader_charge_e": -1.35}}, "mean_anion_shifts_from_fluorite_A": {"tetragonal_along_a": 0.347, "polar_along_c": 0.381, "antipolar_along_c": 0.388}, "mean_stress_in_the_plane_GPa": -13.4}, "gap_eV": {"r²SCAN+rVV10": 4.27, "HSE06": 5.36}}}, "changes": {"from": "Hf0.5Zr0.5O2 with Ba on 3.12% of the cation sites and compensating vacancies on 1.56% of the O sites, as a (001) film at 0% biaxial strain", "the barrier to uniform reversal with the layers changing roles, in meV per formula unit": {"r²SCAN+rVV10": 19.3, "LDA": 10.0, "HSE06": 18.4, "methods_agree_on_the_sign": "yes among these, but there is no value in r²SCAN and PBEsol", "note": "The other case's record lists a doubt on this."}, "the barrier to uniform reversal across the cation planes, in meV per formula unit": {"r²SCAN+rVV10": -40.2, "r²SCAN": -43.7, "PBEsol": -41.7, "LDA": -37.6, "HSE06": -51.7, "methods_agree_on_the_sign": "yes"}, "the barrier on the lowest free path found, in meV per formula unit": {"r²SCAN+rVV10": -5.9, "r²SCAN": -1.8, "PBEsol": 1.0, "LDA": -3.0, "HSE06": 1.3, "methods_agree_on_the_sign": "too close to tell", "note": "The other case's record lists a doubt on this."}, "the polarisation that reverses across the cation planes, in μC/cm²": {"r²SCAN+rVV10": -2.8, "r²SCAN": -3.1, "PBEsol": -2.3, "LDA": -1.0, "methods_agree_on_the_sign": "yes"}}, "r²SCAN+rVV10_structure_at_the_top_with_the_layers_changing_roles": {"cell_A": [[10.228, 0.0, 0.0], [0.0, 9.783, 0.0], [0.051, -0.069, 10.402]], "fractional_positions": {"Ba": "0.9807 0.9745 0.9978", "Hf": "0.0102 0.9990 0.5331; 0.9895 0.2663 0.7815; 0.0136 0.4899 0.5261; 0.9849 0.7613 0.2851; 0.2613 0.2580 0.5262; 0.2570 0.7573 0.5266; 0.4865 0.2542 0.2757; 0.4935 0.2594 0.7779; 0.5042 0.5008 0.0307; 0.5095 0.4947 0.5308; 0.4917 0.7579 0.2807; 0.7421 0.0202 0.7609; 0.7521 0.2589 0.0326; 0.7634 0.2670 0.5319; 0.7463 0.7451 0.0383", "Zr": "0.9874 0.2461 0.2721; 0.0107 0.4995 0.0366; 0.0166 0.7323 0.7568; 0.2310 0.9937 0.2764; 0.2509 0.0029 0.7697; 0.2554 0.2495 0.0336; 0.2402 0.4991 0.2796; 0.2474 0.4922 0.7873; 0.2625 0.7572 0.0317; 0.5104 0.0030 0.0240; 0.5042 0.0001 0.5242; 0.4978 0.7467 0.7662; 0.7398 0.0069 0.2754; 0.7401 0.4968 0.2844; 0.7483 0.5127 0.7871; 0.7576 0.7627 0.5298", "O": "0.1517 0.1181 0.1379; 0.0775 0.1075 0.3778; 0.1733 0.0997 0.6050; 0.0986 0.1143 0.8413; 0.1048 0.3675 0.1549; 0.1439 0.3674 0.4036; 0.1136 0.3616 0.6492; 0.1418 0.3609 0.9028; 0.1682 0.6044 0.1251; 0.0863 0.6138 0.3848; 0.1558 0.6153 0.6418; 0.0992 0.6058 0.8845; 0.1163 0.8506 0.1635; 0.1366 0.8668 0.4075; 0.1147 0.8672 0.6458; 0.1647 0.8542 0.8833; 0.4094 0.1464 0.1248; 0.3322 0.1474 0.3721; 0.4098 0.1416 0.6342; 0.3472 0.1376 0.8840; 0.3562 0.3890 0.1514; 0.3945 0.3900 0.4032; 0.3627 0.3859 0.6524; 0.3948 0.3839 0.9031; 0.4113 0.6448 0.1348; 0.3364 0.6458 0.3787; 0.4043 0.6363 0.6293; 0.3548 0.6330 0.8850; 0.3595 0.8945 0.1492; 0.3869 0.8879 0.4016; 0.3653 0.8803 0.6468; 0.4181 0.8806 0.8955; 0.6509 0.1169 0.1310; 0.5787 0.1094 0.3738; 0.6532 0.1274 0.6226; 0.5959 0.1242 0.8779; 0.6037 0.3674 0.1514; 0.6407 0.3660 0.4060; 0.6148 0.3792 0.6584; 0.6437 0.3831 0.9047; 0.6528 0.6090 0.1430; 0.5861 0.6151 0.3898; 0.6536 0.6285 0.6461; 0.6064 0.6368 0.9009; 0.6003 0.8634 0.1426; 0.6402 0.8676 0.3976; 0.6133 0.8812 0.6515; 0.7023 0.8980 0.9111; 0.8861 0.1418 0.1421; 0.8293 0.1481 0.3851; 0.9079 0.1455 0.6318; 0.8410 0.1551 0.8752; 0.8536 0.3908 0.1506; 0.8931 0.3893 0.4034; 0.8633 0.3949 0.6559; 0.8915 0.4034 0.9024; 0.9101 0.6419 0.1331; 0.8332 0.6465 0.3814; 0.9078 0.6389 0.6208; 0.8564 0.6761 0.8786; 0.8424 0.8694 0.1682; 0.8887 0.8930 0.4090; 0.8685 0.8876 0.6659"}}, "notes_on_the_results": {"doubts": ["In PET-MAD the free path passes through a structure 37 meV per formula unit below both polar states. The barrier that is given counts from the start, and the climb out of that structure is larger."]}, "run_times": ["tighter r²SCAN+rVV10 relaxations of the phases in our DFT code, 6 runs (95 atoms): 72 to 114 s each on 8 vCPUs (AMD EPYC 9755, Intel Xeon).", "one route's r²SCAN+rVV10 relaxations and elastic bands in our DFT code, with starts and steps from PET-MAD, 3 runs (95 atoms): 878 to 1,356 s each on 8 vCPUs (AMD EPYC 9755).", "a search for paths with PET-MAD, and its r²SCAN+rVV10 saddles in our DFT code, 2 runs (95 atoms): 696 to 1,001 s each on 16 vCPUs (AMD EPYC 9755, Intel Xeon Platinum 8488C).", "r²SCAN+rVV10 single points in our DFT code, with a search for lower electronic states and Bader charges (95 atoms): 2,182 s on 8 vCPUs (AMD EPYC 9755).", "the phases, bands and saddle relaxed again in r²SCAN, in our DFT code, with steps from PET-MAD (95 atoms): 1,607 s on 8 vCPUs (AMD EPYC 9755).", "tighter r²SCAN relaxations of the phases in our DFT code (95 atoms): 373 s on 8 vCPUs (AMD EPYC 9755).", "r²SCAN single points in our DFT code, with a search for lower electronic states (95 atoms): 1,152 s on 8 vCPUs (AMD EPYC 9755).", "the phases, bands and saddle relaxed again in PBEsol, in our DFT code, with steps from PET-MAD (95 atoms): 891 s on 8 vCPUs (AMD EPYC 9755).", "tighter PBEsol relaxations of the phases in our DFT code (95 atoms): 239 s on 8 vCPUs (AMD EPYC 9755).", "PBEsol single points in our DFT code, with a search for lower electronic states (95 atoms): 211 s on 8 vCPUs (AMD EPYC 9755).", "the phases, bands and saddle relaxed again in LDA, in our DFT code, with steps from PET-MAD (95 atoms): 1,145 s on 8 vCPUs (AMD EPYC 9755).", "tighter LDA relaxations of the phases in our DFT code (95 atoms): 180 s on 8 vCPUs (AMD EPYC 9755).", "LDA single points in our DFT code, with a search for lower electronic states (95 atoms): 211 s on 8 vCPUs (AMD EPYC 9755).", "HSE06 single points in our DFT code, with a search for lower electronic states (95 atoms): 72 s on one H100.", "r²SCAN+rVV10 single points in our DFT code, with a search for lower electronic states and Berry phases (95 atoms): 2,388 s on 8 vCPUs (AMD EPYC 9755).", "r²SCAN single points in our DFT code, with a search for lower electronic states and Berry phases (95 atoms): 2,709 s on 8 vCPUs (AMD EPYC 9755).", "PBEsol single points in our DFT code, with a search for lower electronic states and Berry phases (95 atoms): 425 s on 8 vCPUs (AMD EPYC 9755).", "LDA single points in our DFT code, with a search for lower electronic states and Berry phases (95 atoms): 333 s on 8 vCPUs (AMD EPYC 9755)."]}